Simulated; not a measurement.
{"formula": "MgRh4Zn2In", "space_group": "P4/mmm", "property": "orbital make-up of the electronic states", "method": {"name": "r²SCAN, with Löwdin's projections of the states", "program": "our DFT code", "known_error": "In our tests on 61 crystals, our DFT code and VASP agreed within 0.05 eV on a centre and 1 point on a share nine times in ten, but another choice of orbitals often changes a share by 10 to 60% of itself, and typically moves a centre by 0.1 eV, or by 0.3 for an early metal's d and 0.7 for a metal's p."}, "notes": ["Our DFT code projects the states on free atoms' orbitals, made orthogonal by Löwdin's method, and our own script averages over energy, so counts and shares are approximate.", "A shell's centre is the mean energy of the middle 80% of its filled states, over all its element's atoms, and its marks are the means around their 10% and 90% points. Its count includes its share of the bonds, so a formally empty shell has one too.", "In our tests against measurement (in arXiv:1505.05245 and arXiv:2007.11150), r²SCAN put the d states of Zn and Cd 1.6 to 3.2 eV too high.", "Energies are from the Fermi level, and states are counted down to −12 eV, or −17 for Zn 3d, In 5s and In 5p. A shell may have gaps between its marks, so its centre is a mean and needn't be a level. Weight in a distant band can pull a mark far out, and the centre too.", "Densities of states are of both spins, and are converged to about 5%, except beside narrow peaks and in dips. Those at the Fermi level are averaged over about 0.1 eV, so beside a steep edge they take in its tail.", "The rest of the states lies in shells that aren't named, such as most elements' outer s, or in no orbital, as between the atoms. Most metals' empty p shells aren't projected on, so their neighbours' counts and shares take in part of that weight.", "These states are calculated without spin–orbit coupling, which would split In 5p."], "structure": {"cell": {"a": 4.337, "c": 6.138}, "sites": [["Mg", "1a", 0, 0, 0], ["Rh", "4i", 0, 0.5, 0.2455], ["Zn", "1b", 0, 0, 0.5], ["Zn", "1c", 0.5, 0.5, 0], ["In", "1d", 0.5, 0.5, 0.5]], "relaxed_in": "r²SCAN", "starting_structure": "a calculated one from the Open Quantum Materials Database"}, "values": {"filled_shells": {"Rh 4d": {"electrons_per_atom": 8.7, "centre_eV": -1.91, "lower_mark_eV": -4.0, "upper_mark_eV": -0.6}, "Zn 3d": {"electrons_per_atom": 10.0, "centre_eV": -6.7, "lower_mark_eV": -6.8, "upper_mark_eV": -6.1}, "In 5s": {"electrons_per_atom": 1.2, "centre_eV": -6.34, "lower_mark_eV": -8.3, "upper_mark_eV": -2.4}, "In 5p": {"electrons_per_atom": 2.3, "centre_eV": -3.61, "lower_mark_eV": -6.5, "upper_mark_eV": -0.9}}, "states_at_the_fermi_level_per_eV_per_atom": 0.39, "mean_states_per_eV_per_atom_in_ranges_from_the_fermi_level": {"−1.5 to 0 eV": 1.31, "−0.3 to 0 eV": 0.45, "0 to 0.3 eV": 0.37, "0 to 1.5 eV": 0.24}, "shares_at_the_fermi_level_percent": {"Rh 4d": 72, "In 5p": 7, "In 5s": 1, "Zn 3d": 1, "the rest": 19}, "states_at_the_fermi_level_per_eV_per_atom_of_its_element": {"Rh 4d": 0.55, "Zn 3d": 0.016, "In 5s": 0.045, "In 5p": 0.21}}, "ground_state": {"method": "r²SCAN", "program": "our DFT code", "energy_above_hull_meV_per_atom": 35, "magnetic_order": "none"}, "notes_on_the_results": {"notes": ["Within 1.5 eV of the Fermi level the density of states, per eV and atom and averaged over about 0.1 eV, is highest (1.97) at −0.80 eV. It stays above half of that from −1.93 to −0.43 eV, which reaches beyond those 1.5 eV. Within 1.5 eV of the Fermi level it is lowest (0.13) at +0.80 eV."]}, "run_times": {"this_property": ["Our DFT code, r²SCAN single point with density of states (8 atoms, 384 k-points, 2,475-point k-mesh for the density of states): 36 s on 4 vCPUs (AMD EPYC)."]}}